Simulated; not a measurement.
{"formula": "Eu2BiS4", "space_group": "Pnma", "property": "magnetic moments under pressure", "method": {"name": "r²SCAN, from cells of slightly less and more volume with the shape and atoms relaxed, at 0 K", "program": "dft", "known_error": "In our tests of r²SCAN on three strongly magnetic metals, the net moment's fall with pressure was within 12% of the measured one in two of them, but three times too small in YFe₂, and in 29 crystals whose d ln m/d ln V was 1 or more, another meta-GGA found no magnetic order in half, and typically differed by a factor of two in the rest."}, "notes": ["The values leave out spin–orbit coupling.", "The remaining notes are on the crystal's structure and ground state.", "r²SCAN can make the volume of a compound of divalent Eu 5% too small.", "r²SCAN can choose the wrong magnetic order in a metal."], "caution": "The crystal's structure or ground state is in some doubt; see the notes after the results.", "values": {"log_moment_slope_with_log_volume": 0.05, "hydrostatic_bulk_modulus_GPa": 62.5}, "structure": {"cell": {"a": 11.64, "b": 4.043, "c": 14.549}, "sites": [["Eu", "4c", 0.1105, 0.25, 0.0983], ["Eu", "4c", 0.2704, 0.25, 0.3474], ["Bi", "4c", 0.0628, 0.25, 0.6073], ["S", "4c", 0.0197, 0.25, 0.2911], ["S", "4c", 0.06, 0.25, 0.9064], ["S", "4c", 0.2588, 0.25, 0.6997], ["S", "4c", 0.3268, 0.25, 0.9829]], "relaxed_in": "r²SCAN", "starting_structure": "a calculated one from the Materials Project"}, "ground_state": {"method": "r²SCAN", "program": "dft", "energy_above_hull_meV_per_atom": 0, "magnetic_order": "ferromagnetic"}, "notes_on_the_results": {"notes": ["With 2% less and more volume (steps of 0.02 in ln V), and the shape and atoms relaxed, in the same magnetic order, the pressure changes by +1.31 and −1.20 GPa, which is a bulk modulus of 62.5 GPa. Each 1% of volume changes a by 0.34%, b by 0.29% and c by 0.38%.", "The integral of the spin density's size, which is 1.95 μB per atom, changes by −0.08% when squeezed and by +0.10% when stretched, so d ln m/d ln V is 0.05. The net moment doesn't change.", "The remaining notes are on the crystal's structure and ground state.", "The ground state's Fermi level lies about 0.2 eV below a gap of about 1.2 eV, with 4 holes between them for every 28 atoms. r²SCAN puts europium's filled 4f states too high, which often closes a gap, and then makes its magnetic order unreliable. In that functional the crystal's electrons nearly fill whole bands, so the real one may well be a semiconductor."]}, "run_times": {"this_property": ["r²SCAN relaxation in a fixed cell, 6 runs (28 atoms, 144 k-points, spin-polarised): from 1.8 min (1 step) to 6.5 min (6 steps) on 16 vCPUs (Intel Xeon), summing to 27 min."]}}